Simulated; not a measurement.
{"series": "Selective deposition: a molecule's loss from a layer of aniline on each surface, by H₂ [hydrogen]", "what_changes": "the surface", "about": "These values are gathered from the members' own records, and the series may have further members that aren't given here. A pair of members is compared in the methods that have both. The methods disagree on it if two put it in opposite orders, each by more than any stated margin, and it's otherwise too close to tell if one is within that margin. Signs are counted likewise. A percentage is null where the mean size is within the margin. Agreement between methods doesn't show that they're right.", "quantities": [{"quantity": "the energy of the fastest reaction's top, from the reactants, in eV", "methods_and_checks": ["Each member is the first loss from one small, full layer, of a molecule from its better-held half (or of the nearest pairs, for a disulfide). A molecule's going back as it came is left out of the losses by heat. Which sorts were searched depends on what lies near those molecules, such as a proton of the face's, so a difference between members may be their packings' doing. A lower path, or another reaction altogether, may exist. Plane-wave PAW DFT on slabs in the DFT code. Learned potentials proposed the structures, r²SCAN+rVV10 converged them, and any other method is a single point on those. Energies have no zero-point terms. The fastest of the searched reactions is taken for each member, by transition-state theory at 250 °C and 10 Pa, so its sort can change along the series. No rate can exceed the gas's collisions with a site. A star marks what is bound to the surface, and an amorphous face is one small patch, whose sites may not be typical. A product can fall back until its by-product leaves, or until a further step uses it up, which is assumed to take a second. An H atom that splits off an arriving molecule on a metal is assumed not to return. This method's transition states missed our check against measurements: r²SCAN+rVV10 put 18 of 19, mostly of small molecules on silicon and metals, lower against the gas than experiments do, and was off by 0.38 eV on average (76% of their mean size, or 3.7 decades in a rate at 250 °C), and rev-vdW-DF2 by 0.30 eV (59%). A second check judged r²SCAN+rVV10's mean errors by pass marks that we fixed beforehand. Its measurements are mostly of small molecules, and its desorptions mostly of weakly bound ones, near 200 K. The 55 free-energy barriers to desorption from metals were 22% off, mostly too high, which passes, but is no better than guessing one value for all (rev-vdW-DF2 was 30% off, mostly too low, and misses). Without Au and Ag r²SCAN+rVV10's error is 32%, which would miss. The 31 on bare oxides and graphite were 18% off, which passes (rev-vdW-DF2 was 29% off, and misses). The 20 prefactors of desorption were 1.5 decades off, mostly too high, which only just passes, but is no better than guessing one value for all. The 16 free-energy barriers to a first reaction on metals were 26% off, mostly too low, which misses (rev-vdW-DF2 was 26% off, mostly too low, and misses). The 14 free-energy barriers to a layer's decomposition on metals were 51% off, mostly too high, which misses, and is no better than guessing one value for all (rev-vdW-DF2 was 50% off, and misses). The worst was four times too high, in a perfect layer that left its fragments no free site, and 3 more layers gave no value. The 10 chances that a precursor reacts at a collision were 4.2 decades off, too high in 8, which misses, and is no better than guessing one value for all (rev-vdW-DF2 was 4.0 decades off, too high in 8, and misses). About half of those references are our estimates from the dose that saturates a face, whereas the calculation is for its best site. The 12 chances that H₂ or CH₄ reacts at a collision with a metal were 1.6 decades off, too high in 12, which passes (rev-vdW-DF2 was 1.0 decades off, too high in 10, and passes). The 43 full layers' densities were 27% off, which misses. On metals the outcome was right for 42 of 43 molecules that react on heating, and 18 of 27 that leave whole, which misses. Another 5 of its slowest cases hadn't ended. No rate was checked for a precursor of Mo, Ru or Hf, on a native oxide, or for any precursor on a layer. These are calculated steps on ideal slabs, and no forecast of whether or where a film grows, even where the methods agree. A rule that we built on such steps called 22 of 50 published cases of selective deposition rightly (44%), where always saying “no selectivity” gets 25."], "members": [{"member": "Cu₂O(100) with 5.6 bridging OH per nm² (a model of copper's native oxide)", "note": "C₆H₆N* + H₂ → aniline + H*. Another proposed path, which might be lower, came to nothing in DFT. A stretch of its way has no located saddle, and a higher one may lie there. ", "r²SCAN+rVV10": 1.54, "rev-vdW-DF2": 1.51, "optB88-vdW": 1.54, "HSE06-D3(BJ)": 1.62}, {"member": "a disordered RuO₂ layer on Ru(0001), with 3.8 OH per nm² (a model of ruthenium's native oxide)", "note": "C₆H₆N* + H₂ → aniline + H*. In r²SCAN+rVV10 its products lie 0.37 eV above that top, which can matter more to its rate. ", "r²SCAN+rVV10": 0.38, "rev-vdW-DF2": 0.48, "optB88-vdW": 0.51}, {"member": "amorphous Al₂O₃ with 7.2 OH per nm²", "note": "C₆H₆N* + H₂ → aniline + H*. The layer is crowded, in that its weakest molecule gains 0.3 eV less than a lone one in r²SCAN+rVV10. Any one molecule's loss can relieve that, so a fast loss may only thin the layer.", "r²SCAN+rVV10": 1.65, "rev-vdW-DF2": 1.63, "optB88-vdW": 1.66, "HSE06-D3(BJ)": 1.67, "ωB97M-V": 1.8}, {"member": "amorphous HfO₂ with 6.7 OH per nm²", "note": "C₆H₆N* + H₂ → aniline + H*. In r²SCAN+rVV10 its products lie 0.58 eV above that top, which can matter more to its rate. The layer is crowded, in that its weakest molecule gains 0.5 eV less than a lone one in r²SCAN+rVV10. Any one molecule's loss can relieve that, so a fast loss may only thin the layer.", "r²SCAN+rVV10": 0.98, "rev-vdW-DF2": 1.0, "optB88-vdW": 1.02, "HSE06-D3(BJ)": 0.96, "ωB97M-V": 1.02}, {"member": "amorphous MoO₃ with 4.1 OH per nm² (a model of molybdenum's native oxide)", "note": "C₆H₆N* + H₂ → aniline + H*. Another proposed path, which might be lower, came to nothing in DFT. D3's coefficients for Mo switch near these structures, by a step of about 0.18 eV for each such atom, so HSE06-D3(BJ)'s values are less sure.", "r²SCAN+rVV10": 1.78, "rev-vdW-DF2": 1.78, "optB88-vdW": 1.8, "HSE06-D3(BJ)": 1.94}, {"member": "amorphous Ta₂O₅ with 4.7 OH per nm²", "note": "C₆H₆N* + H₂ → aniline + H*. In r²SCAN+rVV10 its products lie 0.38 eV above that top, which can matter more to its rate. The layer is crowded, in that its weakest molecule gains 0.3 eV less than a lone one in r²SCAN+rVV10. Any one molecule's loss can relieve that, so a fast loss may only thin the layer.", "r²SCAN+rVV10": 1.16, "rev-vdW-DF2": 1.19, "optB88-vdW": 1.25, "HSE06-D3(BJ)": 1.22, "ωB97M-V": 1.42}, {"member": "amorphous TiO₂ with 4.1 OH per nm²", "note": "C₆H₆N* + H₂ → aniline + H*. In r²SCAN+rVV10 its products lie 0.48 eV above that top, which can matter more to its rate. The layer is crowded, in that its weakest molecule gains 0.3 eV less than a lone one in r²SCAN+rVV10. Any one molecule's loss can relieve that, so a fast loss may only thin the layer.", "r²SCAN+rVV10": 0.98, "rev-vdW-DF2": 1.03, "optB88-vdW": 1.01, "HSE06-D3(BJ)": 0.98}, {"member": "bare C54-TiSi₂(001)", "note": "C₆H₆N* + H₂ → aniline + H*. Bonds other than its own changed too, and the energies include that. In r²SCAN+rVV10 its products lie 0.54 eV above that top, which can matter more to its rate. The layer is crowded, in that its weakest molecule gains 0.7 eV less than a lone one in r²SCAN+rVV10. Any one molecule's loss can relieve that, so a fast loss may only thin the layer.", "r²SCAN+rVV10": 0.84, "rev-vdW-DF2": 0.85, "optB88-vdW": 0.91}, {"member": "bare Co(0001)", "note": "C₆H₆N* + H₂ → aniline + H*. Its cell is the wider one. The layer is crowded, in that its weakest molecule gains 0.4 eV less than a lone one in r²SCAN+rVV10. Any one molecule's loss can relieve that, so a fast loss may only thin the layer. ", "r²SCAN+rVV10": 0.36, "rev-vdW-DF2": 0.34, "optB88-vdW": 0.39}, {"member": "bare Ru(0001)", "note": "C₆H₆N* + H₂ → aniline + H*. In r²SCAN+rVV10 its products lie 2.00 eV above that top, which can matter more to its rate. Its cell is the wider one. The layer is crowded, in that its weakest molecule gains 0.5 eV less than a lone one in r²SCAN+rVV10. Any one molecule's loss can relieve that, so a fast loss may only thin the layer. ", "rev-vdW-DF2": -0.07, "optB88-vdW": 0.04}, {"member": "bare TiN(100)", "note": "C₆H₆N* + H₂ → aniline + H*. In r²SCAN+rVV10 its products lie 1.42 eV above that top, which can matter more to its rate. Its cell is the wider one.", "r²SCAN+rVV10": 0.24, "rev-vdW-DF2": 0.3, "optB88-vdW": 0.35}, {"member": "bare cubic TaN(100), distorted", "note": "C₆H₆N* + H₂ → aniline + H*. In r²SCAN+rVV10 its products lie 1.03 eV above that top, which can matter more to its rate. Our TaN(100) has only three planes, which may be too few. ", "r²SCAN+rVV10": 0.45, "rev-vdW-DF2": 0.39, "optB88-vdW": 0.48}, {"member": "dried amorphous SiO₂, with strained, exposed Si and 1.4 free OH per nm²", "note": "C₆H₆N* + H₂ → aniline + H*. Another proposed path, which might be lower, came to nothing in DFT. A stretch of its way has no located saddle, and a higher one may lie there. ", "r²SCAN+rVV10": 2.28, "rev-vdW-DF2": 2.25, "optB88-vdW": 2.3, "HSE06-D3(BJ)": 2.23, "ωB97M-V": 2.38}, {"member": "hydroxylated monoclinic ZrO₂(-111), with 4.5 bridging OH per nm²", "note": "C₆H₆N* + H₂ → aniline + H*. In r²SCAN+rVV10 its products lie 0.68 eV above that top, which can matter more to its rate. Another path is quicker, but mostly turns back (C₆H₆N* + H₂ → aniline + H*).", "r²SCAN+rVV10": 0.99, "rev-vdW-DF2": 1.03, "optB88-vdW": 1.07, "HSE06-D3(BJ)": 0.95, "ωB97M-V": 1.08}, {"member": "wurtzite CoO(0001) with 5.7 bridging OH per nm² (a model of cobalt's native oxide)", "note": "C₆H₆N* + H₂ → aniline + H*. Bonds changed as its surface was relaxed, so that may differ from its description. In r²SCAN+rVV10 its products lie 0.64 eV above that top, which can matter more to its rate. The face has rearranged under the bound molecule, in that 1 of its Co–C bonds parted. The binding includes that, and no barrier to it was searched for. On the cobalt oxide, rev-vdW-DF2 and optB88-vdW nearly close the slab's gap (to 0.1 and 0.2 eV, against 0.9 in r²SCAN+rVV10 and 2.6 in HSE06-D3(BJ)), so their values there deserve less trust. For two layers' loss by heat they put the products 0.4 to 1.1 eV (18 to 36%) below r²SCAN+rVV10's, where HSE06-D3(BJ) put them 0.3 eV above.", "r²SCAN+rVV10": 0.41, "rev-vdW-DF2": 0.37, "optB88-vdW": 0.39, "HSE06-D3(BJ)": 0.41}]}, {"quantity": "the fastest reaction's effective free-energy barrier G at 250 °C and 10 Pa, in eV, such that its rate for a site is (kT/h) exp(−G/kT)"}, {"quantity": "the fastest reaction's barrier from the bound molecule, in eV"}]}